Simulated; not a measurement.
{"formula": "RbLiS", "space_group": "P4/nmm", "property": "phonon spectrum", "method": {"name": "harmonic phonons by finite displacements in r²SCAN", "program": "The DFT code for the forces and phonopy 4.13 for the interpolation, with our own scripts for the force constants and sums", "known_error": "In our tests of r²SCAN on insulators without moments, the highest optical frequency at Γ, without any longitudinal shift, was typically 1.3% from the measured one (91 crystals) and the entropy at 298 K 1.2% (62), with nine in ten within about 6 and 4%, but one soft polar mode was 30% too low."}, "notes": ["The force constants are from frozen waves at 10 distinct wavevectors, on a superlattice that is at least 17 Å across.", "The LO–TO splitting is from Born charges and ε∞ found by perturbation theory with r²SCAN.", "The optical frequencies at Γ are without the shift of the longitudinal modes.", "The sums over the modes are given whether or not the crystal survives to each temperature, and leave out anharmonicity and thermal expansion.", "An instability between the calculated wavevectors could be missed, as could a weak one to a uniform strain.", "The Debye temperature is that of a Debye spectrum with the same mean frequency, and can lie far from the usual one, which rests on the sound waves.", "The dispersion's lines are in the reciprocal axes of the conventional cell, and run from Γ up to the wave that doubles the primitive cell. A point with * is interpolated, which is least sure for the lowest branches, and can make a real mode imaginary. At ζ = 0 the longitudinal modes have their shift for that direction.", "The remaining notes are on the crystal's structure and ground state.", "The gap in r²SCAN is typically 20 to 30% too narrow, by our tests."], "caution": "The crystal's structure or ground state is in some doubt; see the notes after the results.", "values": {"has_imaginary_modes": false, "highest_frequency_cm-1": 424, "optical_frequencies_at_gamma_cm-1": [74, 74, 89, 124, 128, 128, 187, 187, 203, 279, 279, 310, 324, 324, 393], "highest_longitudinal_frequency_at_gamma_cm-1": 424, "frequencies_at_zone_boundary_cm-1": {"Z": [36, 36, 61, 61, 68, 77, 130, 130, 152, 187, 187, 213, 279, 279, 310, 324, 324, 424], "R": [65, 65, 74, 74, 84, 84, 146, 146, 159, 159, 221, 221, 302, 302, 315, 315, 348, 348], "M": [65, 65, 77, 77, 98, 98, 158, 158, 179, 179, 219, 219, 253, 253, 312, 312, 390, 390], "X": [69, 69, 74, 74, 89, 89, 147, 147, 159, 159, 216, 216, 302, 302, 316, 316, 350, 350], "A": [73, 73, 77, 77, 89, 89, 166, 166, 179, 179, 219, 219, 253, 253, 312, 312, 383, 383]}, "dispersion_cm-1": {"(ζ, 0, 0)": {"ζ = 0": [0, 0, 0, 74, 74, 89, 124, 128, 145, 187, 187, 203, 279, 310, 324, 324, 368, 393], "ζ = 1/8*": [22, 29, 39, 74, 75, 86, 125, 130, 151, 184, 193, 200, 281, 310, 322, 324, 366, 388], "ζ = 1/4*": [46, 53, 69, 73, 76, 79, 129, 136, 164, 179, 194, 207, 287, 311, 317, 321, 359, 375], "ζ = 3/8*": [65, 67, 72, 76, 77, 87, 135, 147, 162, 170, 201, 218, 294, 310, 314, 318, 352, 360], "ζ = 1/2": [69, 69, 74, 74, 89, 89, 147, 147, 159, 159, 216, 216, 302, 302, 316, 316, 350, 350]}, "(ζ, ζ, 0)": {"ζ = 0": [0, 0, 0, 74, 74, 89, 124, 128, 145, 187, 187, 203, 279, 310, 324, 324, 368, 393], "ζ = 1/8*": [31, 32, 58, 71, 78, 83, 126, 133, 157, 190, 192, 198, 275, 311, 315, 329, 369, 383], "ζ = 1/4": [54, 61, 69, 75, 87, 92, 130, 149, 168, 196, 196, 204, 269, 291, 310, 332, 368, 376], "ζ = 3/8*": [63, 68, 74, 75, 95, 99, 144, 161, 169, 190, 212, 215, 260, 264, 311, 319, 380, 385], "ζ = 1/2": [65, 65, 77, 77, 98, 98, 158, 158, 179, 179, 219, 219, 253, 253, 312, 312, 390, 390]}, "(0, 0, ζ)": {"ζ = 0": [0, 0, 0, 74, 74, 89, 128, 128, 173, 187, 187, 203, 279, 279, 310, 324, 324, 424], "ζ = 1/8*": [11, 11, 21, 73, 73, 89, 128, 128, 170, 187, 187, 205, 279, 279, 310, 324, 324, 424], "ζ = 1/4*": [22, 22, 41, 69, 69, 87, 129, 129, 162, 187, 187, 209, 279, 279, 310, 325, 325, 424], "ζ = 3/8*": [32, 32, 58, 64, 64, 82, 129, 129, 155, 187, 187, 212, 279, 279, 310, 324, 324, 424], "ζ = 1/2": [36, 36, 61, 61, 68, 77, 130, 130, 152, 187, 187, 213, 279, 279, 310, 324, 324, 424]}}, "density_of_states": {"bin_width_cm-1": 25, "percent_of_modes": [0, 2, 18, 13, 0, 9, 9, 8, 9, 0, 4, 5, 11, 4, 5, 3, 0]}, "mean_frequency_cm-1": 190, "mean_frequency_by_element_cm-1": {"Rb": 80, "Li": 312, "S": 178}, "debye_temperature_of_the_mean_frequency_K": 364, "widest_gap_cm-1": 28, "branch_groups": [{"branches": 6, "range_cm-1": [0, 99], "kinetic_energy_percent": {"Rb": 93}}, {"branches": 6, "range_cm-1": [124, 225], "kinetic_energy_percent": {"S": 89}}, {"branches": 6, "range_cm-1": [253, 424], "kinetic_energy_percent": {"Li": 94}}], "zero_point_energy_meV_per_atom": 35.3, "vibrational_free_energy_meV_per_atom": {"50 K": 35, "100 K": 30, "200 K": 12, "298 K": -18, "600 K": -149, "1000 K": -383}, "vibrational_entropy_J_per_K_mol_atoms": {"50 K": 4.2, "100 K": 11.7, "200 K": 24.1, "298 K": 32.9, "600 K": 49.5, "1000 K": 62.1}, "isochoric_heat_capacity_J_per_K_mol_atoms": {"50 K": 7.5, "100 K": 14.5, "200 K": 20.8, "298 K": 22.9, "600 K": 24.4, "1000 K": 24.7}, "isochoric_specific_heat_at_298_K_J_per_g_K": 0.551, "mean_on_site_force_constant_N_per_m": {"Rb": 37, "Li": 41, "S": 65}, "rms_displacement_along_one_axis_at_298_K_Å": {"Rb": 0.135, "Li": 0.138, "S": 0.113}, "rms_displacement_along_one_axis_at_0_K_Å": {"Rb": 0.052, "Li": 0.092, "S": 0.058}, "rms_displacement_by_axis_at_298_K_Å": {"Rb": {"c": 0.139, "perpendicular to c": 0.132}, "Li": {"c": 0.138, "perpendicular to c": 0.137}, "S": {"c": 0.123, "perpendicular to c": 0.107}}}, "structure": {"origin_choice": 2, "cell": {"a": 4.41, "c": 7.266}, "sites": [["Rb", "2c", 0.25, 0.25, 0.3407], ["Li", "2a", 0.75, 0.25, 0], ["S", "2c", 0.25, 0.25, 0.8247]], "relaxed_in": "r²SCAN", "starting_structure": "a measured one from the Crystallography Open Database"}, "ground_state": {"method": "r²SCAN", "program": "dft", "energy_above_hull_meV_per_atom": 0, "magnetic_order": "none"}, "notes_on_the_results": {"notes": ["The zone's boundary is listed only where a wave doubles the cell. The softest mode there has 64% of its kinetic energy on Rb and 30% on S, and moves the atoms mostly perpendicular to c.", "The remaining notes are on the crystal's structure and ground state.", "Learned potentials relaxed some other structures of this formula and put them higher, and DFT didn't calculate them, so one may still be lower."]}, "run_times": {"this_property": ["r²SCAN single point, 7 runs (6 atoms, 256 k-points): 9 to 25 s each on 4 vCPUs (AMD EPYC), summing to 2.3 min.", "r²SCAN single point, 30 runs: from 10 s (12 atoms, 128 k-points) to 23 s (24 atoms, 64 k-points) on 16 vCPUs (AMD EPYC), summing to 7.6 min.", "r²SCAN DFPT permittivity and Born charges with their ground state (6 atoms, 64 k-points, further k-points of its own for the field's response): 15 s on 4 vCPUs (AMD EPYC).", "phonopy, phonon spectrum and thermal properties from given force constants (6 atoms): 3 s on 4 vCPUs (Intel Xeon).", "phonopy, phonon density of states from given force constants (6 atoms): 1 s on 4 vCPUs (Intel Xeon).", "phonopy, phonon dispersion from given force constants (6 atoms): 2 s on 4 vCPUs (Intel Xeon).", "Together these used 2.2 vCPU-hours."]}}